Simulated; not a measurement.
{"formula": "Ba2Si5N8", "space_group": "Pmn2_1", "property": "point defect", "of": {"defect": "C on N's site", "site": ["N", "2a", 0, 0.5818, 0.0973]}, "method": {"name": "HSE06 supercell at one k-point, with the atoms held where r²SCAN left them after a search in PBEsol, and corrected for its size", "program": "VASP 6.6.1, with our DFT code for the band gap and the permittivities, and pydefect 0.10.1 for the correction"}, "notes": ["Only the nearest neighbours are listed, so longer bonds may be left out.", "The remaining notes are on the crystal's structure and ground state.", "The gap in r²SCAN is typically 20 to 30% too narrow, by our tests."], "caution": "Some of these results are doubtful; see the notes after them.", "values": {"host_band_gap_eV": 4.13, "stable_charges": [0, -1], "further_charges_may_be_stable": true, "transition_levels": [{"charges": "0/-1", "above_valence_band_eV": 1.28, "below_conduction_band_eV": 2.85}]}, "structure": {"cell": {"a": 5.784, "b": 6.968, "c": 9.387}, "sites": [["Ba", "2a", 0, 0.1201, 0], ["Ba", "2a", 0, 0.1442, 0.3676], ["Si", "2a", 0, 0.5804, 0.9072], ["Si", "2a", 0, 0.6001, 0.4712], ["Si", "2a", 0, 0.9475, 0.6903], ["Si", "4b", 0.2493, 0.6639, 0.1887], ["N", "2a", 0, 0.4235, 0.6031], ["N", "2a", 0, 0.5818, 0.0973], ["N", "2a", 0, 0.8014, 0.8386], ["N", "2a", 0, 0.8242, 0.5327], ["N", "4b", 0.2383, 0.0947, 0.6982], ["N", "4b", 0.2469, 0.554, 0.3611]], "relaxed_in": "r²SCAN", "starting_structure": "a calculated one from the Materials Project"}, "ground_state": {"method": "r²SCAN", "program": "our DFT code", "energy_above_hull_meV_per_atom": 0, "magnetic_order": "none"}, "notes_on_the_results": {"notes": ["Charges from +1 to −1 were calculated, in a supercell of 120 atoms whose images lie 11.7 Å apart. There, at one mean-value k-point, away from Γ, VASP relaxed eleven defect structures with PBEsol, and then, with r²SCAN, the best at each charge that the defect held. A relaxation stops, often at its first step in the second functional, once it is predicted to gain under 4 meV more in the first or 8 meV in the second, and that gain is counted. One that runs out of steps may have up to 50 meV left. The size correction (after Kumagai and Oba) uses a static permittivity of 10.2 to 12.2 by axis. Of three sites it is on the one that is lowest at a charge of −1, by 0.28 and 1.09 eV in PBEsol. Its other charges were started only there, and on another site its levels may differ. Of the six sites that N has, only three were calculated.", "VASP then ran HSE06 on three of the defect's structures and on the perfect cell, with the atoms held. Those are the states that were stable in r²SCAN or might become so, and the hybrid hasn't tested any other charge. The valence-band top is the perfect cell's highest level, moved by r²SCAN's step from its k-point to the true top, and the gap of 4.1 eV is HSE06's by our DFT code.", "The study in r²SCAN has these doubts. At a charge of +1, but for the move of the valence-band top to HSE06's, holes are bound hardly more deeply than in the perfect crystal, if at all, and may lie on the host. So that charge isn't counted. Whether a charge more positive than 0 is stable isn't known, since that turns on an energy that this method can't give. The hybrid ran only on its structures, so a level beside a charge of +1 isn't settled here either.", "As the Fermi level rises through the gap, the defect's charge goes from 0 to −1. (0/−1) lies 1.28 eV above the valence-band top and 2.85 eV below the conduction-band bottom. No positive state was found to be stable in the gap (though the crossing (+1/0) lies only 0.11 eV inside the valence band).", "Counting from the valence-band top, the study from r²SCAN's energies, in the same gap, has (+1/0) at 0.29 eV; (0/−1) at 1.44 eV. Not all of that study's levels are settled.", "At a charge of −1, it has 3 Si at 1.80 Å, where N had 3 Si at 1.78 Å. At a charge of 0, with one unpaired electron and 61% of the atoms' spin on one C, it has 3 Si at 1.83 Å, where N had 3 Si at 1.78 Å.", "HSE06 often makes so wide a gap too narrow, by a few tenths of an eV or, in the widest, by over 2 eV, so levels may lie further from one edge or both than is given, and one just inside the true gap may be missed."], "on_the_method": {"known_error": "Only two deep acceptors' levels were checked, which were 0.06 and 0.13 eV deeper than measured."}}, "run_times": {"this_property": ["Our DFT code, r²SCAN single point (30 atoms, 24 k-points): 14 s on 4 vCPUs (AMD EPYC).", "Our DFT code, HSE06 single point with band energies (30 atoms, 18 k-points, bands at 2 k-points): 1.9 min on 16 vCPUs (AMD EPYC).", "Our DFT code, r²SCAN single point with band energies (30 atoms, 75 k-points, bands at 4 k-points): 9 s on 16 vCPUs (AMD EPYC).", "Our DFT code, r²SCAN DFPT Γ-point phonons, permittivity and Born charges with their ground state (30 atoms, 24 k-points, further k-points of its own for the field's response): 82 s on 16 vCPUs (AMD EPYC).", "pydefect, finite-size charge corrections, 12 runs: 2 to 4 s each on 4 vCPUs (AMD EPYC), summing to 35 s.", "Its runs, timed or not, include those on the perfect crystal, and the semilocal search for the defect's structures."]}}